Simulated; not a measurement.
{"formula": "Ca2PtGe2Si", "space_group": "Fmmm", "property": "optical response and colour of a metal", "method": {"name": "r²SCAN", "program": "dft", "known_error": "In our tests on 21 metals, its reflectance near 633 nm missed the measured one by 4 percentage points in the median, but by 19 to 28 in copper, TiN and AuAl₂, and in an earlier test by 38 in VN."}, "notes": ["The spectrum is that of independent particles, without local fields or spin–orbit coupling. The free electrons' damping isn't calculated, but taken as 0.1 eV. The transitions between bands are smeared by 0.1 eV, and their lifetimes, which would smooth peaks and dips, are left out.", "A reflectance is a flat surface's at normal incidence, and the colour is that of its mirror reflection in daylight. They and ε are means over polarisations. The film is free-standing and has that mean ε, and the sunlight is AM1.5G. The sphere is far smaller than the wavelength, and a value for a range is a mean over photon energy. The dip is the lowest clear local minimum from 390 to 750 nm, and its place is only rough.", "The lowest plasmon is taken as the first energy at which ε₁ rises through zero with an ε₂ under 2, or under 5 if that zero is sharp. The strongest peak of energy loss can lie far higher. Over 8 eV ε₁ often grazes zero, so the plasmon can be many eV wide, and another zero could have counted. Its energy hasn't been tested against measurement."], "structure": {"cell": {"a": 8.33, "b": 8.619, "c": 14.447}, "sites": [["Ca", "8f", 0.25, 0.25, 0.25], ["Ca", "8h", 0, 0.2415, 0], ["Pt", "8i", 0, 0, 0.1708], ["Ge", "16n", 0.2464, 0, 0.4144], ["Si", "8i", 0, 0, 0.3307]], "relaxed_in": "r²SCAN", "starting_structure": "a calculated one from the Open Quantum Materials Database"}, "values": {"unscreened_plasma_energy_of_free_electrons_eV": 3.27, "least_unscreened_plasma_energy_over_polarisations_eV": 2.39, "polarisation_of_plasmon_and_onset": "along c", "lowest_plasmon_eV": 14.63, "interband_onset_eV": null, "reflectance_percent": {"450 nm": 43, "550 nm": 43, "633 nm": 37, "650 nm": 36}, "permittivity_at_633_nm": {"ε1": 10, "ε2": 11}, "dip_in_reflectance": {"wavelength_nm": 420, "reflectance_percent": 41}, "interband_ε2": {"0.5 eV": 37, "0.75 eV": 30, "1 eV": 17, "1.25 eV": 8.6, "1.5 eV": 7.9, "2 eV": 12, "3 eV": 12, "5 eV": 6.2}, "colour_CIELAB": {"L*": 71, "a*": -6, "b*": -1, "C*": 6}, "sunlight_absorbed_by_an_opaque_piece_percent": 56, "daylight_through_a_10_nm_film_percent": 28, "width_of_hyperbolic_range_eV": 0.0, "absorption_of_a_small_sphere_in_water_um2_per_um3": {"400 to 700 nm": 12, "700 to 1350 nm": 8.5}, "mean_interband_ε2_from_800_to_2500_nm": 19}, "ground_state": {"method": "r²SCAN", "program": "dft", "energy_above_hull_meV_per_atom": 8, "magnetic_order": "none"}, "notes_on_the_results": {"notes": ["The free electrons' plasma energy is 3.27 eV (3.4 along a, 2.4 along b and 3.9 along c). The plasmon is given for light polarised along c, where the crystal conducts best. That polarisation's ε₁ first rises through zero at 1.37 eV, but with an ε₂ of 9.8 that is too damped to count as a plasmon. The lowest zero that is sharp, or has little loss, is the plasmon at 14.63 eV.", "Up to 8 eV, the mean ε₂ of the transitions between bands has a local peak of 17 at 2.4 eV. For light polarised along c, the ε₂ of the transitions between bands is already over 1 at 0.3 eV, the lowest energy that is looked at, so no onset is given. A clear window, in which it stays under 1 just above the plasmon, is looked for only where the plasmon lies under 5 eV.", "At 633 nm, by axis, ε is 11 + 15i along a, 6.8 + 4.1i along b and 13 + 14i along c. Depending on the polarisation, it reflects 43% along a, 25% along b and 43% along c, a contrast of 19 points by the unrounded values.", "Between 0.5 and 5 eV, a small sphere of it in water absorbs with its most prominent peak at 1.32 eV, where its cross-section for each volume is 11 μm² per μm³ and ε is −2.5 + 9.6i for the polarisation that absorbs most. By 5 eV that cross-section has risen further, to 72. The sphere's plasmon needs ε₁ near −3.5 and a small ε₂.", "From 3.20 eV to 7.28 eV, ε₁ is negative for one polarisation and positive for another, and that is the widest of several such stretches. But to count as hyperbolic it has to be larger in size than ε₂ in both, and no such range is 0.05 eV wide. Within that stretch it comes nearest at 6.03 eV, where ε is −2.2 + 6.6i along a, 2.6 + 5.8i along b and −2.6 + 5.8i along c."]}, "run_times": {"this_property": ["r²SCAN single point with independent-particle optics (12 atoms, 243 k-points, 175 bands, k·p interpolation between the k-points): 2.1 min on 4 vCPUs (AMD EPYC)."]}}